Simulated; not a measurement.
{"formula": "Cs2Ac2ZrSe6", "space_group": "C2/m", "property": "point defect", "of": {"defect": "Ba on Cs's site"}, "method": {"name": "r²SCAN+rVV10 supercell at one k-point, searched from several starting structures in PBEsol, corrected for its size, and set against HSE06's band edges", "program": "VASP 6.6.1, with our DFT code for the band edges and the permittivity, and pydefect 0.10.1 for the correction", "known_error": "Twenty donors' levels were 0.15 eV from measured ones on average, but the seven deeper than 0.1 eV were 0.4 off and the worst 1.4; formation energies were 0.5 eV off for Schottky and Frenkel pairs, nearly all in halides, and a like calculation of neutral oxygen vacancies was 0.8 eV off."}, "notes": ["Charges from +1 to −1 were calculated, in a supercell of 55 atoms whose images lie 12.9 Å apart. There, at one mean-value k-point, away from Γ, VASP relaxed ten defect structures with PBEsol, and then, with r²SCAN+rVV10, the best at each charge that the defect held. A relaxation stops, often at its first step in the second functional, once it is predicted to gain under 4 meV more in the first or 8 meV in the second, and that gain is counted. One that runs out of steps may have up to 50 meV left. The size correction (after Kumagai and Oba) uses a static permittivity of 6.8 to 16.9 by axis.", "The remaining notes are on the crystal's structure and ground state.", "The gap in r²SCAN+rVV10 is typically 20 to 30% too narrow, by our tests.", "With spin–orbit coupling a gap in r²SCAN+rVV10 is usually too narrow, so it needn't be nearer the real one than the gap without."], "caution": "Some of these results are doubtful; see the notes after them.", "structure": {"cell": {"a": 7.598, "b": 12.943, "c": 8.81, "beta": 107.26}, "sites": [["Cs", "4g", 0, 0.174, 0], ["Ac", "4h", 0, 0.334, 0.5], ["Zr", "2c", 0, 0, 0.5], ["Se", "4i", 0.2288, 0, 0.3124], ["Se", "8j", 0.2149, 0.149, 0.6884]], "relaxed_in": "r²SCAN+rVV10", "starting_structure": "a calculated one from the Alexandria database"}, "values": {"host_band_gap_eV": 2.68, "stable_charges": [1, 0], "further_charges_may_be_stable": true, "transition_levels": [{"charges": "+1/0", "above_valence_band_eV": 2.34, "below_conduction_band_eV": 0.34, "kind": "electron localised at the defect"}], "formation_energy_with_fermi_level_at_valence_band_top_eV": {"+1": -0.93, "0": 1.41}, "formation_energy_with_fermi_level_in_mid_gap_eV": 0.41, "growth_for_these_energies": {"favours_the_defect": "most", "chemical_potentials_from_elements_at_0_K_eV": {"Ba": -3.31, "Cs": -1.57}, "in_equilibrium_with": ["the phases into which the crystal would decompose, in its place", "solid Ac₂ZrSe₅ (structure by analogy)", "solid Cs₂ZrSe₃ from the Materials Project", "solid BaAc₂Se₄ (structure by analogy)", "solid CsZr₂Se₄ from our own calculations"]}, "unpaired_electrons": {"+1": 0, "0": 1}, "capture_of_a_carrier": {"charge_before": 0, "captures": "hole", "zero_phonon_line_eV": 2.34, "relaxation_energy_eV": 0.39, "mean_phonon_energy_meV": 19, "huang_rhys_factor": 20.4, "classical_barrier_to_nonradiative_capture_eV": 2.45, "emission_peak_if_radiative_eV": 1.95, "emission_width_at_300_K_eV": 0.34}}, "ground_state": {"method": "r²SCAN+rVV10", "program": "our DFT code", "energy_above_hull_meV_per_atom": 68, "magnetic_order": "none"}, "notes_on_the_results": {"notes": ["Aligned by the mean electrostatic potential, HSE06's valence-band top lies 0.27 eV below r²SCAN+rVV10's, and its conduction-band bottom 0.23 eV above r²SCAN+rVV10's, whose gap is 2.18 eV with the supercell's settings. These values leave out spin–orbit coupling, which narrows the ground state's gap by 0.14 eV. Unless it is said below, a deep level stays put while those edges move, so its depth changes by that edge's shift.", "At the level (+1/0) the electron is localised on a single Zr (one with 6 Se neighbours). Its energy is taken from the orbital that it fills, in the distorted cell with that orbital empty, since r²SCAN would spread it out, and moves with the conduction-band bottom from r²SCAN to HSE06. It isn't known whether the defect can turn negative, since no starting structure put a second electron into the first one's distortion.", "At a charge of +1, it has 6 Se at 3.34 to 3.61 Å, where Cs had 6 Se at 3.58 to 3.73 Å and 2 Cs at 4.28 Å (of which 2 Cs are now 4.50 Å away). At a charge of 0 the defect has the localised electron. 73% of its orbital is on one Zr. The Zr's 6 bonds to Se, of 2.70 to 2.81 Å, lengthen by between 0.02 and 0.10 Å.", "These energies put the crystal 68 meV per atom above its competing phases of other formulas, so it is taken as level with them, which narrows the chemical potentials' range or fixes them.", "At a charge of 0 the defect can capture a hole from the valence-band top, which frees 2.34 eV. The atoms then move, by 3.4 amu^½ Å in mass-weighted distance, and give 0.39 eV to phonons, so the emission peaks at 1.95 eV. Of that relaxation, 0.18 eV is the correction for the cell's size, mostly for the ions' polarisation beyond it. The motion and its forces are only those within the cell. By the forces that set off that motion, the phonons' mean energy is 19 meV, and so the Huang–Rhys factor is 20. That makes the band 0.20 eV wide at half its height in the cold, and 0.34 eV at 300 K. The two states' parabolas cross 2.5 eV up, which is the classical barrier to capture without light. Any error in HSE06's gap passes into these energies. Stiff modes rule the phonons' mean energy, so the Huang–Rhys factor is a lower bound. The hole is taken from its band's edge, though by this method it first traps itself in this crystal, by 0.20 eV, which would lower the zero-phonon line by as much. In our tests in GaN, this method's emission peaks were 0.15 to 0.9 eV too low.", "At a charge of −1 the extra electrons spread widely from each of the search's usual starting structures that settled in PBEsol, whose conduction band lies too low. So four distorted starting structures were relaxed again at a k-point where that band lies 0.07 eV higher. None gave a settled structure with those electrons localised in the gap. A DX centre isn't ruled out.", "With the Fermi level less than 0.93 eV above the valence-band top its energy is below zero, so it would form until it had pushed the Fermi level back. No growth is in equilibrium with so unstable a crystal. Its own atoms' chemical potentials are on average 0.07 eV higher than those that are used, and one element's may be many times that, which would shift the formation energies, but not the levels.", "Only the nearest neighbours are listed, so longer bonds may be left out. HSE06 often makes so wide a gap too narrow, by a few tenths of an eV or, in the widest, by over 2 eV, so levels may lie further from one edge or both than is given, and one just inside the true gap may be missed. The edges' error also passes into the formation energies of charged states, and of those with a shallow or localised carrier."]}, "run_times": {"this_property": ["Our DFT code, r²SCAN single point, 2 runs (11 atoms): 26 s (3×3×3 k-mesh) and 26 s (100 k-points) on 4 vCPUs.", "Our DFT code, r²SCAN single point with band energies (11 atoms, 3×3×3 k-mesh, bands at 77 k-points): 9 s on 16 vCPUs (AMD EPYC).", "Our DFT code, r²SCAN single point with band energies, 2 runs (11 atoms): 16 s (3×3×3 k-mesh, bands at 10 k-points) and 47 s (48 k-points, bands at 4 k-points) on 4 vCPUs.", "Our DFT code, HSE06 single point with band energies (11 atoms, 3×3×3 k-mesh, bands at 3 k-points): 99 s on 32 vCPUs (AMD EPYC).", "Our DFT code, r²SCAN DFPT Γ-point phonons, permittivity and Born charges with their ground state (11 atoms, 45 k-points, 144-point k-mesh for the field's response in a reduced basis): 19 min on 16 vCPUs (Intel Xeon).", "pydefect, finite-size charge corrections, 18 runs: 2 to 4 s each on 4 vCPUs, summing to 44 s.", "Its runs, timed or not, include those on the perfect crystal, and any on an element, but not those behind its hull of competing phases."]}}